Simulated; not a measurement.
{"formula": "SrMgH4", "space_group": "Cmc2_1", "property": "band gap under pressure", "method": {"name": "r²SCAN, from cells of slightly less and more volume with the shape and atoms relaxed, at 0 K", "program": "dft", "known_error": "In our tests of r²SCAN on nine mostly stiff crystals without moments, the gap's dE/d ln V was on average 1.0 eV from the measured one and its dE/dP 7 meV per GPa, though a soft crystal's error per GPa can be many times that."}, "notes": ["The remaining notes are on the crystal's structure and ground state.", "The gap in r²SCAN is typically 20 to 30% too narrow, by our tests."], "caution": "The crystal's structure or ground state is in some doubt; see the notes after the results.", "values": {"gap_slope_with_pressure_meV_per_GPa": -54.2, "gap_slope_with_log_volume_eV": 2.12, "least_direct_gap_slope_with_log_volume_eV": 2.0, "hydrostatic_bulk_modulus_GPa": 39.1}, "structure": {"cell": {"a": 3.956, "b": 13.513, "c": 5.562}, "sites": [["Sr", "4a", 0, 0.1515, 0], ["Mg", "4a", 0, 0.4153, 0.0444], ["H", "4a", 0, 0.0752, 0.5733], ["H", "4a", 0, 0.3, 0.2464], ["H", "4a", 0, 0.3338, 0.7682], ["H", "4a", 0, 0.4616, 0.3858]], "relaxed_in": "r²SCAN", "starting_structure": "a calculated one from the Materials Project"}, "ground_state": {"method": "r²SCAN", "program": "dft", "energy_above_hull_meV_per_atom": 0, "band_gap_eV": 3.2, "magnetic_order": "none"}, "notes_on_the_results": {"notes": ["With 2% less and more volume (steps of 0.02 in ln V), and the shape and atoms relaxed, the pressure changes by +0.81 and −0.76 GPa, which is a bulk modulus of 39.1 GPa. Each 1% of volume changes a by 0.15%, b by 0.44% and c by 0.42%.", "The r²SCAN gap changes by −41 meV when squeezed and by +43 meV when stretched, so dE/d ln V is 2.12 eV and dE/dP is −54.2 meV per GPa.", "The least direct gap changes by −42 meV when squeezed and by +38 meV when stretched, so its dE/d ln V is 2.00 eV and its dE/dP is −51.1 meV per GPa.", "The remaining notes are on the crystal's structure and ground state.", "Learned potentials relaxed some other structures of this formula and put them higher, and DFT didn't calculate them, so one may still be lower."]}, "run_times": {"this_property": ["r²SCAN relaxation in a fixed cell, 6 runs (12 atoms, 320 k-points): from 8 s (2 steps) to 24 s (3 steps) on 16 vCPUs (AMD EPYC), summing to 75 s.", "r²SCAN single point with band energies, 3 runs (12 atoms, 72 k-points, bands at 52 k-points): 12 to 13 s each on 4 vCPUs (AMD EPYC), summing to 38 s.", "Together these used 23 vCPU-minutes."]}}